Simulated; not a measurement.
{"formula": "MgB7", "space_group": "Imma", "property": "Seebeck coefficient against doping and temperature", "of": {"carriers": "electrons"}, "method": {"name": "Boltzmann equation at a constant relaxation time, on r²SCAN's bands with spin–orbit coupling", "program": "The DFT code and BoltzTraP2 26.3.1", "known_error": "In our only tests with gaps over 1 eV in r²SCAN, on three oxides and TiCoSb, whose gaps reach 2.2 eV, it fell short of all 14 measured coefficients, typically by a third."}, "notes": ["BoltzTraP2 interpolated the bands from 425 k-points that symmetry leaves distinct, and misses further points near the edges by about 1 meV.", "Each mass is that of one parabolic band with as many electrons and the same conductivity or Seebeck coefficient.", "The values without an axis are for grains of all orientations side by side.", "While one sign of carrier conducts, the coefficient depends on how the relaxation time changes with energy, and not on its length. The second set of values has scattering in proportion to the density of states, which in doped crystals missed measurements by more, nearly always falling short, and sometimes had the wrong sign.", "The highest power factor is sought among the dopings of 10¹⁷ to 10²¹ per cm³ that give the coefficient the carriers' own sign, and leave the Fermi level within 0.5 eV of the gap.", "Doping only moves the Fermi level in the static crystal's bands, which is crude at 10²¹ per cm³. Phonon drag and polarons are left out, and whether the crystal can be so doped or so heated isn't calculated.", "The remaining notes are on the crystal's structure and ground state.", "The gap in r²SCAN is typically 20 to 30% too narrow, by our tests."], "caution": "Some of these results are doubtful; see the notes after them.", "values": {"net_doping_per_cm3": [1e+18, 1e+19, 1e+20, 1e+21], "seebeck_coefficient_microvolt_per_K": {"300 K": [-588, -390, -196, -39], "600 K": [-654, -456, -258, -75], "900 K": [-690, -492, -294, -102]}, "seebeck_coefficient_with_scattering_by_density_of_states_microvolt_per_K": {"300 K": [-553, -357, -176, -30], "600 K": [-635, -437, -242, -60], "900 K": [-672, -474, -276, -84]}, "seebeck_coefficient_by_axis_microvolt_per_K": {"a": {"300 K": [-574, -376, -185, -36], "600 K": [-644, -446, -250, -68], "900 K": [-681, -483, -285, -96]}, "b": {"300 K": [-592, -394, -200, -38], "600 K": [-656, -458, -260, -73], "900 K": [-690, -491, -293, -100]}, "c": {"300 K": [-602, -404, -208, -46], "600 K": [-668, -470, -272, -90], "900 K": [-708, -510, -312, -123]}}, "conductivity_over_relaxation_time_1e18_per_ohm_m_s": {"300 K": [0.045, 0.45, 4.5, 40], "600 K": [0.043, 0.43, 4.3, 39], "900 K": [0.041, 0.41, 4.1, 37]}, "conductivity_over_relaxation_time_by_axis_1e18_per_ohm_m_s": {"a": {"300 K": [0.045, 0.45, 4.2, 34], "600 K": [0.039, 0.39, 3.8, 32], "900 K": [0.036, 0.36, 3.5, 30]}, "b": {"300 K": [0.074, 0.74, 7.5, 69], "600 K": [0.073, 0.73, 7.3, 66], "900 K": [0.069, 0.69, 6.9, 62]}, "c": {"300 K": [0.016, 0.16, 1.7, 18], "600 K": [0.017, 0.17, 1.8, 18], "900 K": [0.018, 0.18, 1.8, 18]}}, "undoped_seebeck_coefficient_microvolt_per_K": {"900 K": -328}, "undoped_seebeck_coefficient_with_scattering_by_density_of_states_microvolt_per_K": {"900 K": -614}, "undoped_seebeck_coefficient_by_axis_microvolt_per_K": {"a": {"900 K": -252}, "b": {"900 K": -473}, "c": {"900 K": -42}}, "undoped_conductivity_over_relaxation_time_1e18_per_ohm_m_s": {"900 K": 0.00052}, "undoped_conductivity_over_relaxation_time_by_axis_1e18_per_ohm_m_s": {"a": {"900 K": 0.00048}, "b": {"900 K": 0.00081}, "c": {"900 K": 0.00028}}, "undoped_carriers_of_each_sign_per_cm3": {"900 K": 8400000000000000.0}, "fermi_level_above_the_conduction_band_bottom_eV": {"300 K": [-0.11, -0.05, 0.02, 0.19], "600 K": [-0.28, -0.16, -0.03, 0.18], "900 K": [-0.46, -0.28, -0.09, 0.17]}, "conductivity_mass_in_electron_masses": {"300 K": [0.62, 0.62, 0.63, 0.7], "600 K": [0.65, 0.65, 0.66, 0.73], "900 K": [0.69, 0.69, 0.69, 0.77]}, "seebeck_mass_in_electron_masses": {"300 K": [2.1, 2.1, 2.0, 1.3], "600 K": [1.7, 1.7, 1.7, 1.3], "900 K": [1.5, 1.5, 1.5, 1.2]}, "highest_power_factor_over_relaxation_time_1e10_W_per_m_K2_s": {"300 K": 18, "600 K": 35, "900 K": 49}, "doping_at_that_power_factor_per_cm3": {"300 K": 2e+20, "600 K": 3e+20, "900 K": 4e+20}, "seebeck_coefficient_at_that_power_factor_microvolt_per_K": {"300 K": -162, "600 K": -171, "900 K": -173}, "gap_of_these_bands_eV": 1.69}, "structure": {"cell": {"a": 5.957, "b": 10.436, "c": 8.1}, "sites": [["Mg", "4c", 0.25, 0.25, 0.25], ["Mg", "4e", 0, 0.25, 0.6348], ["B", "8h", 0, 0.0825, 0.1761], ["B", "8h", 0, 0.1411, 0.3843], ["B", "8h", 0, 0.1662, 0.9755], ["B", "16j", 0.1557, 0.0637, 0.8368], ["B", "16j", 0.2468, 0.078, 0.0447]], "relaxed_in": "r²SCAN", "starting_structure": "a measured one from the Crystallography Open Database"}, "ground_state": {"method": "r²SCAN", "program": "dft", "energy_above_hull_meV_per_atom": 0, "magnetic_order": "none"}, "notes_on_the_results": {"notes": ["The bands have a gap of 1.69 eV, against a gap of 1.69 eV without spin–orbit coupling.", "Within 0.3 eV of their bottom, the conduction bands have minima at a point near k = (0.26, 0, 0.14) (2 valleys). Here k is in the reciprocal axes of the conventional cell. Valleys with a barrier of under 15 meV between them count as one.", "The undoped values hang on the gap, and the coefficient above all on the assumption that electrons and holes have the same relaxation time. At 900 K they hold only for a perfect crystal, since a real one's defects can outnumber so few carriers. At 900 K the coefficient can be tens of μV/K off, since the sums count no state over 18 kT from the Fermi level. At 300 and 600 K the gap is too wide for the sums to give them."]}, "run_times": {"this_property": ["r²SCAN+SOC single point with band energies, 3 runs (32 atoms, 45 k-points): from 56 s (bands at 34 k-points) to 2.8 min (bands at 239 k-points) on 16 vCPUs, summing to 6.0 min.", "BoltzTraP2, band interpolation and Boltzmann transport (32 atoms, 10 bands, 425 irreducible k-points): 5 s on 4 vCPUs (Intel Xeon).", "BoltzTraP2, band interpolation and search for valleys (32 atoms, 10 bands, 425 irreducible k-points): 3 s on 4 vCPUs (Intel Xeon).", "Together these used 96 vCPU-minutes."]}}